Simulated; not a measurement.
{"formula": "Y4InAl3", "space_group": "P4/mmm", "property": "orbital make-up of the electronic states", "method": {"name": "r²SCAN, with Löwdin's projections of the states", "program": "our DFT code", "known_error": "In our tests on 61 crystals, our DFT code and VASP agreed within 0.05 eV on a centre and 1 point on a share nine times in ten, but another choice of orbitals often changes a share by 10 to 60% of itself, and typically moves a centre by 0.1 eV, or by 0.3 for an early metal's d and 0.7 for a metal's p."}, "notes": ["Our DFT code projects the states on free atoms' orbitals, made orthogonal by Löwdin's method, and our own script averages over energy, so counts and shares are approximate.", "A shell's centre is the mean energy of the middle 80% of its filled states, over all its element's atoms, and its marks are the means around their 10% and 90% points. Its count includes its share of the bonds, so a formally empty shell has one too.", "Energies are from the Fermi level, and states are counted down to −17 eV. A shell may have gaps between its marks, so its centre is a mean and needn't be a level. Weight in a distant band can pull a mark far out, and the centre too.", "Densities of states are of both spins, and are converged to about 5%, except beside narrow peaks and in dips. Those at the Fermi level are averaged over about 0.1 eV, so beside a steep edge they take in its tail.", "The rest of the states lies in shells that aren't named, such as most elements' outer s, or in no orbital, as between the atoms. Most metals' empty p shells aren't projected on, so their neighbours' counts and shares take in part of that weight.", "The d shell of Y is wide enough to take in part of the neighbours' states, so its weight in the filled states and at the Fermi level can be too high.", "These states are calculated without spin–orbit coupling, which would split In 5p."], "structure": {"cell": {"a": 3.627, "c": 14.694}, "sites": [["Y", "2g", 0, 0, 0.1346], ["Y", "2g", 0, 0, 0.3793], ["In", "1c", 0.5, 0.5, 0], ["Al", "1d", 0.5, 0.5, 0.5], ["Al", "2h", 0.5, 0.5, 0.2573]], "relaxed_in": "r²SCAN", "starting_structure": "a calculated one from the Alexandria database"}, "values": {"filled_shells": {"Y 4d": {"electrons_per_atom": 2.2, "centre_eV": -2.14, "lower_mark_eV": -5.3, "upper_mark_eV": -0.4}, "In 5s": {"electrons_per_atom": 1.2, "centre_eV": -5.95, "lower_mark_eV": -7.5, "upper_mark_eV": -3.2}, "In 5p": {"electrons_per_atom": 2.2, "centre_eV": -2.3, "lower_mark_eV": -5.5, "upper_mark_eV": -0.8}, "Al 3p": {"electrons_per_atom": 2.2, "centre_eV": -2.29, "lower_mark_eV": -5.0, "upper_mark_eV": -0.9}}, "states_at_the_fermi_level_per_eV_per_atom": 0.33, "mean_states_per_eV_per_atom_in_ranges_from_the_fermi_level": {"−1.5 to 0 eV": 0.53, "−0.3 to 0 eV": 0.39, "0 to 0.3 eV": 0.36, "0 to 1.5 eV": 0.97}, "shares_at_the_fermi_level_percent": {"Y 4d": 66, "Al 3p": 13, "In 5p": 6, "In 5s": 2, "the rest": 13}, "states_at_the_fermi_level_per_eV_per_atom_of_its_element": {"Y 4d": 0.44, "In 5s": 0.046, "In 5p": 0.16, "Al 3p": 0.12}}, "ground_state": {"method": "r²SCAN", "program": "our DFT code", "energy_above_hull_meV_per_atom": 57, "magnetic_order": "none"}, "notes_on_the_results": {"notes": ["Within 1.5 eV of the Fermi level the density of states, per eV and atom and averaged over about 0.1 eV, is highest (1.52) at +0.90 eV. Within 1.5 eV of the Fermi level it is lowest (0.27) at +0.10 eV."]}, "run_times": {"this_property": ["Our DFT code, r²SCAN single point with density of states (8 atoms, 300 k-points, 1,620-point k-mesh for the density of states): 12 s on 16 vCPUs (AMD EPYC)."]}}